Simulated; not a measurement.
{"formula": "CaLaAgSe3", "space_group": "P2_1/m", "property": "spin–orbit splittings at the band edges", "method": {"name": "r²SCAN with spin–orbit coupling", "program": "dft", "known_error": "In our tests on 11 semiconductors with no atom heavier than tellurium, r²SCAN's split-off energies were typically 5% under the measured ones (in Carrier and Wei, arXiv:cond-mat/0403409), while its gaps are usually too narrow, and its spin splittings have had only one test against measurement (Sakano et al., arXiv:1205.3005)."}, "notes": ["The bands, and so the gap, were made self-consistent with spin–orbit coupling, with no atom moved.", "The crystal has an inversion, which with time reversal keeps every level twofold, so no band's spins are split.", "Coordinates of k are in the reciprocal axes of the conventional cell.", "The remaining notes are on the crystal's structure and ground state.", "r²SCAN+rVV10 puts Cu's and Ag's filled d levels too high, so such a compound's gap is typically 0.6 to 1.1 eV too narrow, and can close."], "caution": "The crystal's structure or ground state is in some doubt; see the notes after the results.", "structure": {"cell": {"a": 8.486, "b": 4.165, "c": 9.228, "beta": 101.42}, "sites": [["Ag", "2e", 0.0893, 0.25, 0.0773], ["Ca", "2e", 0.1843, 0.25, 0.732], ["La", "2e", 0.6735, 0.25, 0.6779], ["Se", "2e", 0.0833, 0.25, 0.364], ["Se", "2e", 0.5839, 0.25, 0.3421], ["Se", "2e", 0.7493, 0.25, 1.0081]], "relaxed_in": "r²SCAN+rVV10", "starting_structure": "a calculated one from the Open Quantum Materials Database"}, "values": {"r²SCAN_gap_without_the_coupling_eV": 1.18, "r²SCAN_gap_with_the_coupling_eV": 1.17, "valence_top_at": "Γ", "conduction_bottom_at": "zone-boundary point k = (0, 0, 0.5)", "valence_spin_splitting_meV": 0, "valence_spin_splitting_coefficient_α_eV_Å": 0, "conduction_spin_splitting_meV": 0, "conduction_spin_splitting_coefficient_α_eV_Å": 0}, "ground_state": {"method": "r²SCAN+rVV10", "program": "dft", "energy_above_hull_meV_per_atom": 87, "magnetic_order": "none"}, "notes_on_the_results": {"notes": ["Without the coupling, neither edge is a threefold level that lies clear of the other bands, so no split-off energy is given.", "The remaining notes are on the crystal's structure and ground state.", "The crystal's relaxation moved far from the starting structure."]}, "run_times": {"this_property": ["r²SCAN single point, 2 runs (12 atoms): 12 s (36 k-points) and 28 s (120 k-points) on 4 vCPUs (AMD EPYC).", "r²SCAN single point with band energies (12 atoms, 36 k-points, bands at 85 k-points): 16 s on 16 vCPUs (AMD EPYC).", "r²SCAN single point with band energies (12 atoms, 36 k-points, bands at 24 k-points): 13 s on 4 vCPUs (AMD EPYC).", "r²SCAN+SOC single point with band energies (12 atoms, 36 k-points, with a search for the band edges over many further k-points): 21 s on 16 vCPUs (AMD EPYC).", "Together these used 13 vCPU-minutes."]}}